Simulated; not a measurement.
{"formula": "Zr3TeBr7", "space_group": "P3m1", "property": "band gap", "method": {"name": "HSE06, without phonons or spin–orbit coupling, but for the values that name the coupling", "program": "dft", "known_error": "We have no test on such magnets, and in our tests on 44 magnetic insulators of 3d metals HSE06 missed the measured gap by 0.7 eV on average."}, "notes": ["Whether the gap is direct is judged in the zone of the magnetic cell, which is twice as large as the crystal's primitive cell and folds its bands.", "That is with the moments along c, and is only an estimate, since a magnet's band edges may be other states in the two methods.", "The remaining notes are on the crystal's structure and ground state.", "r²SCAN+rVV10 can choose the wrong magnetic order, or give one to a crystal that really has none."], "caution": "The crystal's structure or ground state is in some doubt; see the notes after the results.", "structure": {"cell": {"a": 7.579, "c": 6.681}, "sites": [["Zr", "3d", 0.1488, 0.8512, 0], ["Te", "1a", 0, 0, 0.304], ["Br", "1b", "1/3", "2/3", 0.7669], ["Br", "3d", 0.4987, 0.5013, 0.2181], ["Br", "3d", 0.8313, 0.1687, 0.7501]], "relaxed_in": "r²SCAN+rVV10", "starting_structure": "a calculated one from the Alexandria database"}, "values": {"band_gap_eV": 1.16, "gap_type": "indirect", "least_direct_gap_eV": 1.31, "band_gap_with_spin_orbit_eV": 1.15, "sizes_of_the_largest_moments_within_atomic_spheres_μB": {"Zr": 0.54}}, "ground_state": {"method": "r²SCAN+rVV10", "program": "dft", "energy_above_hull_meV_per_atom": 3, "band_gap_eV": 0.69, "band_gap_with_spin_orbit_eV": 0.68, "magnetic_order": "antiferromagnetic", "kind_of_order_is_decided_in_this_method": false}, "notes_on_the_results": {"notes": ["The gap with spin–orbit coupling is HSE06's, less the 0.01 eV that the coupling takes from the gap in r²SCAN+rVV10 on this structure.", "The remaining notes are on the crystal's structure and ground state.", "The magnetic order is undecided, since the lowest states are too close to rank with confidence.", "The gap depends on the order: in r²SCAN+rVV10 and on the same k-points, another state, with a net moment of 3.0 μB per formula unit, has a gap that is 0.06 eV narrower.", "In its magnetic order, a distortion shifts atoms by up to 0.01 Å, which is averaged out in the structure that is given."]}, "run_times": {"this_property": ["HSE06 single point with band energies (22 atoms, 12 k-points, bands at 7 k-points, spin-polarised): 1.7 min on 32 vCPUs (Intel Xeon)."]}}